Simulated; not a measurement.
{"formula": "Ni3Pb2S2", "space_group": "R-3m", "property": "surface energy and work function", "of": {"face": "(0 1 -1 2)", "termination": "half a plane of NiPb2, with S at 1.81 Å beneath it as cut"}, "method": {"name": "r²SCAN on a slab", "program": "dft", "known_error": "In our r²SCAN tests, work functions were 0.2 eV too low on average and up to 0.7 (37 faces of 16 crystals), and five elements' mean surface energies within 21% of measurement; compounds' are untested."}, "notes": ["The slab has no spin, so any moment that Ni would take up at the face is left out.", "The surface stress is rough: in our test on one face of a metal, it went from 0.8 to 1.9 N/m with the mesh and the thickness.", "The cut leaves half of one plane on each side, and a face that ends in a whole plane can have very different values.", "The cut breaks 15.9 Ni–Pb (2.79 to 2.82 Å), 3.2 Ni–S (2.17 Å) and 3.2 Pb–S (3.10 Å) bonds per nm², besides 9.5 Pb–S (3.36 Å) contacts, for the two new faces together.", "The slab is bare and stoichiometric. A learned potential (PET-OMat) chose its cut and starting positions, from which r²SCAN relaxed it. A reconstruction may have been missed, and no other thickness was tried.", "The values leave out spin–orbit coupling."], "caution": "The crystal's structure or ground state is in some doubt; see the notes after the results.", "structure": {"cell": {"a": 5.635, "c": 13.581}, "sites": [["Ni", "9d", 0.5, 0, 0.5], ["Pb", "3a", 0, 0, 0], ["Pb", "3b", 0, 0, 0.5], ["S", "6c", 0, 0, 0.2721]], "relaxed_in": "r²SCAN", "starting_structure": "a measured one from the Crystallography Open Database", "slab": {"atoms": 56, "thickness_A": 15.9, "surface_cell": {"a": 5.57, "b": 11.27, "gamma": 90.0}}}, "values": {"surface_energy_J_per_m2": 0.85, "work_function_eV": 3.98, "tensile_surface_stress_averaged_over_directions_N_per_m": 0.9, "outer_atoms_move_out_from_slab_middle_A": {"Ni": -0.35, "Pb": -0.21}}, "ground_state": {"method": "r²SCAN", "program": "dft", "energy_above_hull_meV_per_atom": 4, "magnetic_order": "none"}, "notes_on_the_results": {"notes": ["Another cut of this face gives 0.87 J/m², as the mean of its two sides.", "The remaining notes are on the crystal's structure and ground state.", "Learned potentials relaxed some other structures of this formula and put them higher, and DFT didn't calculate them, so one may still be lower."]}, "run_times": {"this_property": ["The learned potential PET-OMat, first guess at the structure, which DFT may not use (7 atoms): 8 s on 4 vCPUs (AMD EPYC).", "The learned potential PET-OMat, screening and relaxations of candidate slabs, 3 runs (at most 112 atoms): from 56 s (1 face) to 5.0 min (12 faces) on 16 vCPUs, summing to 6.9 min.", "r²SCAN relaxation in a fixed cell, 5 runs (cell with vacuum): from 16 s (21 atoms, 49 k-points, 4 steps) to 2.9 min (56 atoms, 28 k-points, 6 steps) on 16 vCPUs (AMD EPYC), summing to 5.6 min.", "r²SCAN single point, 8 runs: from 11 s (21 atoms, 100 k-points, cell with vacuum) to 82 s (56 atoms, 50 k-points, cell with vacuum) on 16 vCPUs (AMD EPYC), summing to 6.5 min.", "r²SCAN single point, 2 runs (7 atoms): 37 s (1,500 k-points) and 77 s (1,700 k-points) on 4 vCPUs (AMD EPYC).", "Together these used 5.2 vCPU-hours.", "These runs were for 5 cuts of its faces together."]}}